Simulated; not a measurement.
{"formula": "NiZn2", "space_group": "Pnma", "property": "electric field gradients and quadrupole couplings", "method": {"name": "r²SCAN", "program": "our DFT code", "known_error": "In our tests on 74 crystals, 83 quadrupole couplings of various elements lay typically 10% from the measured ones, and within 25% four times in five, though small ones can be far off."}, "notes": ["The gradients are for atoms at rest. Vzz is the tensor's principal value of largest size. A coupling is the size of eQVzz/h, for the isotope's tabulated quadrupole moment Q (Stone, IAEA, INDC(NDS)-0833, 2021). A site's number counts its element's sites in the structure's order.", "The gradient at Ni is less sure than the known error says. In our repeats of gradients over 0.3 × 10²¹ V/m² that passed our other checks, our DFT code's and VASP's sizes differed by over a quarter at 17 of 48 sites of Ni and 12 of 44 of Ir, against 4% of all others."], "caution": "Some of these results are doubtful; see the notes after them.", "structure": {"cell": {"a": 4.678, "b": 4.123, "c": 7.63}, "sites": [["Ni", "4c", 0.1602, 0.25, 0.1549], ["Zn", "4c", 0.1381, 0.25, 0.8217], ["Zn", "4c", 0.1611, 0.25, 0.4805]], "relaxed_in": "r²SCAN", "starting_structure": "a calculated one from the Alexandria database"}, "values": {"sites": {"Ni": {"Vzz_1e21_V_per_m2": -1.82, "asymmetry": 0.21, "isotope": "61Ni", "quadrupole_coupling_size_MHz": 7.15, "highest_NQR_line_MHz": 3.6}, "Zn1": {"Vzz_1e21_V_per_m2": 3.81, "asymmetry": 0.68, "Vzz_axis": "towards a neighbouring Zn", "isotope": "67Zn", "quadrupole_coupling_size_MHz": 11.2, "highest_NQR_line_MHz": 3.14}, "Zn2": {"Vzz_1e21_V_per_m2": -2.01, "asymmetry": 0.15, "Vzz_axis": "towards a neighbouring Zn", "isotope": "67Zn", "quadrupole_coupling_size_MHz": 5.94, "highest_NQR_line_MHz": 1.77}}}, "ground_state": {"method": "r²SCAN", "program": "our DFT code", "energy_above_hull_meV_per_atom": 27, "magnetic_order": "none"}, "notes_on_the_results": {"notes": ["At Ni, a coarser mesh of k-points may change the gradient by up to a quarter, or by 0.04 × 10²¹ V/m² where it is small."]}, "run_times": {"this_property": ["Our DFT code, r²SCAN single point with electric field gradients (12 atoms, 1,274 k-points): 30 s on 16 vCPUs (Intel Xeon).", "Our DFT code, r²SCAN single point with electric field gradients (12 atoms, 576 k-points): 59 s on 4 vCPUs (Intel Xeon).", "Together these used 12 vCPU-minutes."]}}